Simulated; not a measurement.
{"formula": "La2Cu2Ag3", "space_group": "C2/m", "property": "relaxed structure and formation energy", "method": {"name": "r²SCAN", "program": "dft", "known_error": "On alloys and other crystals with few anions or none in our tests, it missed measured formation enthalpies by 0.05 eV per atom and volumes by 1.5% on average. Its competing phases and elements may have used any of our builds. Put on one zero, their energies agreed within 0.13 meV per atom in nine of ten, but about one magnetic run in fifty ended in another state."}, "notes": ["A learned potential took the relaxation's first steps, and DFT finished it. No distortion of lower symmetry was looked for, except any that an order of spins or orbitals brings, so the crystal may be unstable against one.", "The hull is built from a list of measured and predicted phases of these elements, in the same method. Most of those were relaxed by a learned potential and then loosely by DFT, which in a few left the potential's cell as it was.", "In our tests the cohesive energies of 22 transition metals missed by 0.4 eV per atom on average, and a compound carries its elements' errors in proportion.", "The states at the Fermi level are averaged over about 0.1 eV.", "A label such as Ag1 counts that element's sites, in the structure's order.", "The formation energy is relative to double hcp La, fcc Cu and fcc Ag.", "Our list of phases has no other structure of this formula, so none was compared."], "structure": {"cell": {"a": 10.182, "b": 4.279, "c": 6.963, "beta": 100.57}, "sites": [["La", "4i", 0.3749, 0, 0.674], ["Cu", "4i", 0.0817, 0, 0.6559], ["Ag", "2a", 0, 0, 0], ["Ag", "4i", 0.3106, 0, 0.1348]], "relaxed_in": "r²SCAN", "before_relaxation": {"source": "a calculated one from the Alexandria database", "space_group": "C2/m", "cell": {"a": 10.39, "b": 4.176, "c": 7.131, "beta": 97.82}, "sites": [["La", "4i", 0.3745, 0, 0.6755], ["Cu", "4i", 0.0832, 0, 0.6474], ["Ag", "2a", 0, 0, 0], ["Ag", "4i", 0.3155, 0, 0.1338]]}}, "values": {"formation_energy_eV_per_atom": -0.177, "energy_above_hull_meV_per_atom": 69, "cohesive_energy_eV_per_atom": 3.64, "band_gap_eV": 0.0, "states_at_fermi_level_per_eV_per_atom": 0.58, "unenhanced_sommerfeld_coefficient_mJ_per_K2_per_mol_of_atoms": 1.38, "density_g_per_cm3": 8.11, "volume_Å3_per_atom": 21.3, "magnetic_order": "none", "dimensions_of_bonding": 3, "is_polar": false, "nearest_neighbours_Å": {"Cu–Cu": 2.48, "Cu–Ag": 2.68, "La–Cu": 2.96}, "neighbours": {"La": "5 Cu (1 at 2.96, 2 at 3.02 and 2 at 3.23 Å), 7 Ag at 3.21 to 3.69 Å and 3 La (1 at 3.82 and 2 at 3.83 Å)", "Cu": "1 Cu at 2.48 Å, 3 Ag (1 at 2.68 and 2 at 2.71 Å) and 5 La (1 at 2.96, 2 at 3.02 and 2 at 3.23 Å)", "Ag1": "2 Cu at 2.68 Å (180° apart), 6 Ag (2 at 3.13 and 4 at 3.14 Å) and 4 La at 3.21 Å [cuboctahedron]", "Ag2": "2 Cu at 2.71 Å, 5 Ag (2 at 2.96, 1 at 3.13 and 2 at 3.14 Å) and 5 La at 3.23 to 3.69 Å"}, "lowest_mixture_of_other_formulas": [{"formula": "LaAg2", "space_group": "Imma", "share_of_atoms": 0.643, "formation_energy_eV_per_atom": -0.3, "structure_is_from": "the Materials Project"}, {"formula": "LaCu5", "space_group": "P6/mmm", "share_of_atoms": 0.286, "formation_energy_eV_per_atom": -0.137, "structure_is_from": "the Materials Project"}, {"formula": "LaCu2", "space_group": "P6/mmm", "share_of_atoms": 0.071, "formation_energy_eV_per_atom": -0.195, "structure_is_from": "the Materials Project"}], "energy_above_that_mixture_meV_per_atom": 69}, "notes_on_the_results": {"notes": ["No lower state came from starting with parallel or opposed spins."]}, "run_times": {"relaxation_and_ground_state": ["The learned potential PET-MAD, first guess at the structure, which DFT may not use (7 atoms): 11 s on 4 vCPUs (AMD EPYC).", "r²SCAN single point, 9 runs (7 atoms): from 8 s (240 k-points, light settings) to 20 s (240 k-points, spin-polarised, light settings) on 4 vCPUs (AMD EPYC), summing to 2.1 min.", "r²SCAN single point, 4 runs (14 atoms, 120 k-points, spin-polarised, light settings): 11 to 21 s each on 16 vCPUs (AMD EPYC), summing to 60 s.", "r²SCAN relaxation (7 atoms, 288 k-points, 7 steps): 16 s on 16 vCPUs (AMD EPYC).", "r²SCAN single point with band energies (7 atoms, 300 k-points, bands at 451 k-points): 13 s on 16 vCPUs (AMD EPYC).", "Together these used 33 vCPU-minutes."]}}